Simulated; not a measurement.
{"formula": "Ni2P2O7", "space_group": "P2_1/c", "property": "infrared spectrum", "method": {"name": "r²SCAN+U (U = 2.4 eV on Ni), from the harmonic vibrations at Γ and the Born charges, with those charges from Berry phases, and with the electronic permittivity in HSE06", "program": "dft", "known_error": "In our tests of r²SCAN on 200 measured infrared and Raman lines of 41 crystals, half of the frequencies were within 1.6% and nine in ten within 7%, soft ones worst, but no intensity was compared with a measurement; none of those tests was on a magnet."}, "notes": ["In our tests HSE06's electronic permittivity was 5% below the measured one in MnO, and 7 to 25% below PBEsol+U's in four oxides.", "By symmetry, the optical modes are 15Ag + 15Bg, seen in Raman spectra alone; and 17Au + 16Bu, seen in infrared spectra alone.", "Only a few kinds of bond are examined in naming a mode's motion, so it may also stretch others.", "The lines are at their harmonic, transverse frequencies. Stability away from Γ wasn't calculated. Intensities are areas, averaged over directions and for a mole of the formula as it's written. A relative one has the largest as 100, and is null where symmetry forbids the line. Brackets give the direction of the field that is absorbed. Only the main shares of the kinetic energy are given.", "The remaining notes are on the crystal's structure and ground state.", "In our tests on oxides of divalent Mn or Ni, the gap in r²SCAN with a U was mostly too narrow, by up to 1.8 eV.", "r²SCAN+U can choose the wrong magnetic order, or give one to a crystal that really has none."], "values": {"infrared_active_lines": 33, "strongest_line_cm-1": 1067, "its_intensity_km_per_mol": 2092, "total_intensity_km_per_mol": 8665, "highest_polar_longitudinal_frequency_cm-1": 1257, "lines": [{"frequency_cm-1": 97, "symmetry": "Au (∥ b)", "relative_intensity": 0, "raman_active": false, "kinetic_energy": "O 70%, Ni 15%"}, {"frequency_cm-1": 102, "symmetry": "Ag", "relative_intensity": null, "raman_active": true, "kinetic_energy": "Ni 57%, O 30%"}, {"frequency_cm-1": 111, "symmetry": "Bu (⊥ b)", "relative_intensity": 1, "raman_active": false, "kinetic_energy": "O 84%", "motion": "bends P₂O₇ groups"}, {"frequency_cm-1": 122, "symmetry": "Bu (⊥ b)", "relative_intensity": 0, "raman_active": false, "kinetic_energy": "O 82%", "motion": "bends P₂O₇ groups"}, {"frequency_cm-1": 133, "symmetry": "Ag", "relative_intensity": null, "raman_active": true, "kinetic_energy": "Ni 83%"}, {"frequency_cm-1": 140, "symmetry": "Au (∥ b)", "relative_intensity": 0, "raman_active": false, "kinetic_energy": "Ni 66%, O 29%"}, {"frequency_cm-1": 148, "symmetry": "Au (∥ b)", "relative_intensity": 0, "raman_active": false, "kinetic_energy": "O 84%", "motion": "bends P₂O₇ groups"}, {"frequency_cm-1": 158, "symmetry": "Bg", "relative_intensity": null, "raman_active": true, "kinetic_energy": "Ni 96%"}, {"frequency_cm-1": 168, "symmetry": "Bu (⊥ b)", "relative_intensity": 5, "raman_active": false, "kinetic_energy": "Ni 74%, O 18%"}, {"frequency_cm-1": 181, "symmetry": "Au (∥ b)", "relative_intensity": 1, "raman_active": false, "kinetic_energy": "Ni 56%, O 38%"}, {"frequency_cm-1": 202, "symmetry": "Bg", "relative_intensity": null, "raman_active": true, "kinetic_energy": "Ni 74%, O 16%"}, {"frequency_cm-1": 211, "symmetry": "Bg", "relative_intensity": null, "raman_active": true, "kinetic_energy": "Ni 61%, O 37%"}, {"frequency_cm-1": 214, "symmetry": "Ag", "relative_intensity": null, "raman_active": true, "kinetic_energy": "Ni 46%, O 41%"}, {"frequency_cm-1": 225, "symmetry": "Ag", "relative_intensity": null, "raman_active": true, "kinetic_energy": "Ni 53%, O 45%"}, {"frequency_cm-1": 227, "symmetry": "Bu (⊥ b)", "relative_intensity": 1, "raman_active": false, "kinetic_energy": "O 87%", "motion": "bends P₂O₇ groups"}, {"frequency_cm-1": 236, "symmetry": "Au (∥ b)", "relative_intensity": 0, "raman_active": false, "kinetic_energy": "O 67%, P 25%", "motion": "shifts P₂O₇ groups"}, {"frequency_cm-1": 246, "symmetry": "Bg", "relative_intensity": null, "raman_active": true, "kinetic_energy": "O 52%, Ni 35%", "motion": "turns P₂O₇ groups"}, {"frequency_cm-1": 248, "symmetry": "Au (∥ b)", "relative_intensity": 0, "raman_active": false, "kinetic_energy": "O 58%, Ni 41%"}, {"frequency_cm-1": 250, "symmetry": "Bu (⊥ b)", "relative_intensity": 1, "raman_active": false, "kinetic_energy": "O 64%, P 32%", "motion": "shifts P₂O₇ groups"}, {"frequency_cm-1": 258, "symmetry": "Ag", "relative_intensity": null, "raman_active": true, "kinetic_energy": "O 74%", "motion": "turns P₂O₇ groups"}, {"frequency_cm-1": 269, "symmetry": "Bu (⊥ b)", "relative_intensity": 16, "raman_active": false, "kinetic_energy": "Ni 55%, O 41%"}, {"frequency_cm-1": 281, "symmetry": "Au (∥ b)", "relative_intensity": 10, "raman_active": false, "kinetic_energy": "Ni 50%, O 38%", "motion": "stretches Ni–O"}, {"frequency_cm-1": 289, "symmetry": "Bg", "relative_intensity": null, "raman_active": true, "kinetic_energy": "O 71%, P 19%", "motion": "turns P₂O₇ groups"}, {"frequency_cm-1": 308, "symmetry": "Ag", "relative_intensity": null, "raman_active": true, "kinetic_energy": "O 55%, Ni 33%", "motion": "turns P₂O₇ groups"}, {"frequency_cm-1": 317, "symmetry": "Bu (⊥ b)", "relative_intensity": 9, "raman_active": false, "kinetic_energy": "O 45%, Ni 44%", "motion": "stretches Ni–O"}, {"frequency_cm-1": 330, "symmetry": "Bg", "relative_intensity": null, "raman_active": true, "kinetic_energy": "O 77%", "motion": "turns P₂O₇ groups"}, {"frequency_cm-1": 344, "symmetry": "Au (∥ b)", "relative_intensity": 0, "raman_active": false, "kinetic_energy": "O 71%, Ni 15%", "motion": "bends P₂O₇ groups"}, {"frequency_cm-1": 378, "symmetry": "Ag", "relative_intensity": null, "raman_active": true, "kinetic_energy": "O 83%", "motion": "bends P₂O₇ groups"}, {"frequency_cm-1": 393, "symmetry": "Bg", "relative_intensity": null, "raman_active": true, "kinetic_energy": "O 85%", "motion": "bends P₂O₇ groups"}, {"frequency_cm-1": 402, "symmetry": "Ag", "relative_intensity": null, "raman_active": true, "kinetic_energy": "O 93%", "motion": "bends P₂O₇ groups"}, {"frequency_cm-1": 411, "symmetry": "Bg", "relative_intensity": null, "raman_active": true, "kinetic_energy": "O 87%", "motion": "bends P₂O₇ groups"}, {"frequency_cm-1": 426, "symmetry": "Au (∥ b)", "relative_intensity": 2, "raman_active": false, "kinetic_energy": "O 96%", "motion": "bends P₂O₇ groups"}, {"frequency_cm-1": 441, "symmetry": "Bu (⊥ b)", "relative_intensity": 0, "raman_active": false, "kinetic_energy": "O 97%", "motion": "bends P₂O₇ groups"}, {"frequency_cm-1": 456, "symmetry": "Ag", "relative_intensity": null, "raman_active": true, "kinetic_energy": "O 92%", "motion": "bends P₂O₇ groups"}, {"frequency_cm-1": 471, "symmetry": "Bu (⊥ b)", "relative_intensity": 2, "raman_active": false, "kinetic_energy": "O 96%", "motion": "bends P₂O₇ groups"}, {"frequency_cm-1": 472, "symmetry": "Bg", "relative_intensity": null, "raman_active": true, "kinetic_energy": "O 81%, P 16%", "motion": "bends P₂O₇ groups"}, {"frequency_cm-1": 497, "symmetry": "Au (∥ b)", "relative_intensity": 4, "raman_active": false, "kinetic_energy": "O 84%, P 16%", "motion": "bends P₂O₇ groups"}, {"frequency_cm-1": 512, "symmetry": "Bu (⊥ b)", "relative_intensity": 8, "raman_active": false, "kinetic_energy": "O 67%, P 28%", "motion": "bends P₂O₇ groups"}, {"frequency_cm-1": 519, "symmetry": "Au (∥ b)", "relative_intensity": 11, "raman_active": false, "kinetic_energy": "O 65%, P 34%", "motion": "bends P₂O₇ groups"}, {"frequency_cm-1": 527, "symmetry": "Ag", "relative_intensity": null, "raman_active": true, "kinetic_energy": "O 71%, P 27%", "motion": "bends P₂O₇ groups"}, {"frequency_cm-1": 538, "symmetry": "Bg", "relative_intensity": null, "raman_active": true, "kinetic_energy": "O 67%, P 30%", "motion": "bends P₂O₇ groups"}, {"frequency_cm-1": 554, "symmetry": "Bu (⊥ b)", "relative_intensity": 19, "raman_active": false, "kinetic_energy": "O 77%, P 23%", "motion": "bends P₂O₇ groups"}, {"frequency_cm-1": 558, "symmetry": "Au (∥ b)", "relative_intensity": 21, "raman_active": false, "kinetic_energy": "O 79%, P 18%", "motion": "bends P₂O₇ groups"}, {"frequency_cm-1": 561, "symmetry": "Ag", "relative_intensity": null, "raman_active": true, "kinetic_energy": "O 72%, P 24%", "motion": "bends P₂O₇ groups"}, {"frequency_cm-1": 587, "symmetry": "Au (∥ b)", "relative_intensity": 0, "raman_active": false, "kinetic_energy": "O 82%, P 17%", "motion": "bends P₂O₇ groups"}, {"frequency_cm-1": 596, "symmetry": "Bg", "relative_intensity": null, "raman_active": true, "kinetic_energy": "O 87%", "motion": "bends P₂O₇ groups"}, {"frequency_cm-1": 602, "symmetry": "Bu (⊥ b)", "relative_intensity": 11, "raman_active": false, "kinetic_energy": "O 74%, P 24%", "motion": "bends P₂O₇ groups"}, {"frequency_cm-1": 725, "symmetry": "Bg", "relative_intensity": null, "raman_active": true, "kinetic_energy": "P 59%, O 41%", "motion": "stretches P–O symmetrically"}, {"frequency_cm-1": 727, "symmetry": "Ag", "relative_intensity": null, "raman_active": true, "kinetic_energy": "P 63%, O 37%", "motion": "stretches P–O symmetrically"}, {"frequency_cm-1": 942, "symmetry": "Au (∥ b)", "relative_intensity": 14, "raman_active": false, "kinetic_energy": "O 90%", "motion": "stretches P–O"}, {"frequency_cm-1": 957, "symmetry": "Bu (⊥ b)", "relative_intensity": 34, "raman_active": false, "kinetic_energy": "O 87%", "motion": "stretches P–O"}, {"frequency_cm-1": 1036, "symmetry": "Bg", "relative_intensity": null, "raman_active": true, "kinetic_energy": "O 79%, P 21%", "motion": "stretches P–O symmetrically"}, {"frequency_cm-1": 1045, "symmetry": "Ag", "relative_intensity": null, "raman_active": true, "kinetic_energy": "O 80%, P 20%", "motion": "stretches P–O symmetrically"}, {"frequency_cm-1": 1046, "symmetry": "Au (∥ b)", "relative_intensity": 53, "raman_active": false, "kinetic_energy": "O 58%, P 42%", "motion": "stretches P–O antisymmetrically"}, {"frequency_cm-1": 1067, "symmetry": "Bu (⊥ b)", "relative_intensity": 100, "raman_active": false, "kinetic_energy": "O 58%, P 42%", "motion": "stretches P–O antisymmetrically"}, {"frequency_cm-1": 1068, "symmetry": "Ag", "relative_intensity": null, "raman_active": true, "kinetic_energy": "O 57%, P 43%", "motion": "stretches P–O antisymmetrically"}, {"frequency_cm-1": 1089, "symmetry": "Ag", "relative_intensity": null, "raman_active": true, "kinetic_energy": "O 58%, P 41%", "motion": "stretches P–O antisymmetrically"}, {"frequency_cm-1": 1090, "symmetry": "Au (∥ b)", "relative_intensity": 0, "raman_active": false, "kinetic_energy": "O 61%, P 39%", "motion": "stretches P–O antisymmetrically"}, {"frequency_cm-1": 1094, "symmetry": "Bg", "relative_intensity": null, "raman_active": true, "kinetic_energy": "O 59%, P 41%", "motion": "stretches P–O antisymmetrically"}, {"frequency_cm-1": 1102, "symmetry": "Bg", "relative_intensity": null, "raman_active": true, "kinetic_energy": "O 58%, P 42%", "motion": "stretches P–O antisymmetrically"}, {"frequency_cm-1": 1106, "symmetry": "Bu (⊥ b)", "relative_intensity": 53, "raman_active": false, "kinetic_energy": "O 67%, P 33%", "motion": "stretches P–O antisymmetrically"}, {"frequency_cm-1": 1167, "symmetry": "Au (∥ b)", "relative_intensity": 22, "raman_active": false, "kinetic_energy": "O 92%", "motion": "stretches P–O antisymmetrically"}, {"frequency_cm-1": 1218, "symmetry": "Bu (⊥ b)", "relative_intensity": 10, "raman_active": false, "kinetic_energy": "O 82%, P 18%", "motion": "stretches P–O antisymmetrically"}]}, "structure": {"cell": {"a": 4.474, "b": 9.902, "c": 5.209, "beta": 97.39}, "sites": [["Ni", "4e", 0.4031, 0.1565, 0.5818], ["P", "4e", 0.1426, 0.6119, 0.3428], ["O", "2a", 0, 0, 0], ["O", "4e", 0.1165, 0.2046, 0.2605], ["O", "4e", 0.2864, 0.5425, 0.1271], ["O", "4e", 0.3817, 0.6788, 0.5369]], "relaxed_in": "r²SCAN+U (U = 2.4 eV on Ni)", "starting_structure": "a measured one from the Crystallography Open Database"}, "ground_state": {"method": "r²SCAN+U", "program": "dft", "energy_above_hull_meV_per_atom": 0, "magnetic_order": "antiferromagnetic"}, "notes_on_the_results": {"notes": ["The Born charges, as means over directions and each element's atoms, are 2.28 for Ni, 4.03 for P and −1.80 for O. A line's dipole needn't follow from the mean Born charges, since their principal values run from −4.26 to −0.99 for O."]}, "run_times": {"this_property": ["r²SCAN+U finite-difference Γ-point phonons with their ground state (22 atoms, 48 k-points, spin-polarised): 17 min on 16 vCPUs (Intel Xeon).", "r²SCAN+U single point with Berry-phase polarisation, 34 runs (22 atoms, 75 k-points, spin-polarised): 21 to 83 s each on 16 vCPUs (Intel Xeon), summing to 19 min.", "HSE06 single point (22 atoms, 12 k-points, spin-polarised): 90 s on 16 vCPUs (Intel Xeon).", "HSE06 DFPT permittivity and Born charges with their ground state (22 atoms, 12 k-points, further k-points of its own for the field's response, spin-polarised): 7.3 min on 16 vCPUs (Intel Xeon).", "Together these used 12 vCPU-hours."]}}